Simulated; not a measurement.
{"formula": "Zr3Mn2Ga", "space_group": "P4/mmm", "property": "magnetic moments under pressure", "method": {"name": "r²SCAN, from cells of slightly less and more volume with the shape and atoms relaxed, at 0 K", "program": "dft", "known_error": "In our tests of r²SCAN on three strongly magnetic metals, the net moment's fall with pressure was within 12% of the measured one in two of them, but three times too small in YFe₂, and in 29 crystals whose d ln m/d ln V was 1 or more, another meta-GGA found no magnetic order in half, and typically differed by a factor of two in the rest."}, "notes": ["r²SCAN can give V, Cr or Mn moments that are too large, or that the real metal lacks, and may then make it far too soft. In one test, on ten metals in which a third or more of the atoms were of those elements and had at least 1 μB, three bulk moduli were 24 to 43% below the measured ones, and the rest within 18%.", "The remaining notes are on the crystal's structure and ground state.", "r²SCAN can give a metal moments that are too large, or that the real one lacks, and can choose the wrong order.", "r²SCAN's large moments on Mn made several metals' volumes over 5% too large in our tests."], "caution": "The crystal's structure or ground state is in some doubt; see the notes after the results.", "values": {"log_moment_slope_with_log_volume": 0.82, "hydrostatic_bulk_modulus_GPa": 94.2}, "structure": {"cell": {"a": 3.081, "c": 11.92}, "sites": [["Zr", "1a", 0, 0, 0], ["Zr", "2g", 0, 0, 0.3355], ["Mn", "2h", 0.5, 0.5, 0.1673], ["Ga", "1d", 0.5, 0.5, 0.5]], "relaxed_in": "r²SCAN", "starting_structure": "a guess, made by putting other elements into a known structure and scaling its cell"}, "ground_state": {"method": "r²SCAN", "program": "dft", "energy_above_hull_meV_per_atom": 142, "magnetic_order": "antiferromagnetic"}, "notes_on_the_results": {"notes": ["With 2% less and more volume (steps of 0.02 in ln V), and the shape and atoms relaxed, in the same magnetic order, the pressure changes by +1.96 and −1.81 GPa, which is a bulk modulus of 94.2 GPa. Each 1% of volume changes a by 0.35% and c by 0.31%.", "The integral of the spin density's size, which is 1.55 μB per atom, changes by −1.67% when squeezed and by +1.60% when stretched, so d ln m/d ln V is 0.82.", "The remaining notes are on the crystal's structure and ground state.", "The crystal's relaxation moved far from the starting structure."]}, "run_times": {"this_property": ["r²SCAN relaxation in a fixed cell, 5 runs (6 atoms, 768 k-points, spin-polarised): from 9 s (2 steps) to 41 s (3 steps) on 16 vCPUs, summing to 85 s."]}}